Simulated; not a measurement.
{"formula": "MnRuIrSn", "space_group": "F-43m", "property": "magnetic ground state among collinear orders", "method": {"name": "r²SCAN", "program": "dft", "known_error": "On metals of V to Ni other than oxides and halides in our tests, it told rightly whether a magnet has a net moment or is an antiferromagnet in 82 of 96, made strong magnets' net moments 14% too large on average, and gave moments to 13 of 22 that have no magnetic order. Its competing phases and elements may have used any of our builds. Put on one zero, their energies agreed within 0.13 meV per atom in nine of ten, but about one magnetic run in fifty ended in another state."}, "notes": ["The moments are spins alone, and a site's is that within a sphere whose radius is about 0.4 of its atom's shortest bond.", "The values with spin–orbit coupling rest on a further run, with no atom moved and the spins started along c. All the others leave it out.", "Plain r²SCAN's moments in the antiferromagnetic metals that we tested were about right where the measured ones are large, but 1 to 2 μB too high where those are about 2 μB or less. Plain r²SCAN also gives moments, small or large, to many metals that have no magnetic order."], "caution": "Some of these results are doubtful; see the notes after them.", "structure": {"cell": {"a": 6.249}, "sites": [["Mn", "4a", 0, 0, 0], ["Ru", "4c", 0.25, 0.25, 0.25], ["Ir", "4d", 0.75, 0.75, 0.75], ["Sn", "4b", 0.5, 0.5, 0.5]], "relaxed_in": "r²SCAN", "starting_structure": "a calculated one from the Alexandria database"}, "values": {"magnetic_order": "antiferromagnetic", "kind_of_order_is_decided_in_this_method": true, "net_moment_μB_per_formula_unit": 0.0, "site_moments_μB": {"Mn": [3.91, -3.91], "Ru": [0.19, -0.19], "Ir": [0.13, -0.13]}, "with_spin_orbit": {"sizes_of_spin_moments_μB": {"Mn": 3.91, "Ru": 0.19}}, "without_it_on_the_same_k_points": {"sizes_of_spin_moments_μB": {"Mn": 3.92, "Ru": 0.19}}, "list_of_orders": [{"order": "the ground state's order (spins opposed in half of the Mn–Mn pairs at 4.41 Å and all at 6.24 Å)", "energy_meV_per_magnetic_atom": -3.5}, {"order": "parallel spins", "energy_meV_per_magnetic_atom": 0}, {"order": "spins opposed in 1/3 of the Mn–Mn pairs at 4.41 Å and 1/3 at 6.24 Å", "energy_meV_per_magnetic_atom": 19.0}, {"order": "spins opposed in 2/3 of the Mn–Mn pairs at 4.41 Å and none at 6.24 Å", "energy_meV_per_magnetic_atom": 44}]}, "ground_state": {"method": "r²SCAN", "program": "dft", "energy_above_hull_meV_per_atom": 14}, "notes_on_the_results": {"notes": ["By their coarse meshes of k-points, the list's energies can be several meV off.", "Spins are opposed in half of the Mn–Mn pairs at 4.42 Å and in all at 6.25 Å. The spins form alternating (111) layers, 3.6 Å apart.", "This is the lowest state found from five collinear starts. The list's distances and energies, per Mn, are from rougher runs with fewer k-points, on the structure relaxed from parallel spins. With the two compared states relaxed and with the full k-points, this state lies 14.7 meV per Mn below parallel spins. The list leaves out further states, from +51 up.", "In its magnetic order, a distortion shifts atoms by up to 0.01 Å, which is averaged out in the structure that is given."]}}